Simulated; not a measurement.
{"formula": "ThZr2F12", "space_group": "C2/m", "property": "band gap", "method": {"name": "HSE06, without phonons or spin–orbit coupling, but for the values that name the coupling", "program": "dft"}, "notes": ["The change that spin–orbit coupling makes to the gap is from HSE06 made self-consistent with it.", "Coordinates of k are in the reciprocal axes of the conventional cell."], "values": {"band_gap_eV": 8.09, "gap_type": "indirect", "valence_top_at": "zone-boundary point k = (0, 1, 0)", "conduction_bottom_at": "Γ", "least_direct_gap_eV": 8.13, "least_direct_gap_at": "Γ", "band_gap_with_spin_orbit_eV": 8.1, "least_direct_gap_with_spin_orbit_eV": 8.14}, "structure": {"cell": {"a": 12.583, "b": 10.548, "c": 7.878, "beta": 127.99}, "sites": [["Th", "4g", 0, 0.2216, 0], ["Zr", "4i", 0.189, 0, 0.5706], ["Zr", "4i", 0.3514, 0, 0.2266], ["F", "2a", 0, 0, 0], ["F", "2c", 0, 0, 0.5], ["F", "4h", 0, 0.3882, 0.5], ["F", "4i", 0.2226, 0, 0.8606], ["F", "4i", 0.2881, 0, 0.4286], ["F", "8j", 0.0668, 0.3734, 0.8659], ["F", "8j", 0.08, 0.139, 0.3365], ["F", "8j", 0.1834, 0.3515, 0.2802], ["F", "8j", 0.212, 0.1441, 0.1123]], "relaxed_in": "r²SCAN", "starting_structure": "a measured one from the Crystallography Open Database"}, "ground_state": {"method": "r²SCAN", "program": "dft", "energy_above_hull_meV_per_atom": 1, "band_gap_eV": 6.46, "band_gap_with_spin_orbit_eV": 6.47, "magnetic_order": "none"}, "notes_on_the_results": {"on_the_method": {"known_error": "In our tests on 19 halides to which it gave over 6 eV, HSE06 was 2 eV narrower than the measured gap on average."}}, "run_times": {"this_property": ["HSE06 single point with band energies (30 atoms, 16 k-points, bands at 3 k-points): 32 s on 16 vCPUs (AMD EPYC).", "HSE06 single point (30 atoms, 12 k-points): 20 s on 16 vCPUs (AMD EPYC).", "HSE06+SOC single point (30 atoms, 12 k-points): 2.0 min on 16 vCPUs (AMD EPYC).", "Together these used 46 vCPU-minutes."]}}